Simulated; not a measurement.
{"formula": "Ca2Ga3Al5", "space_group": "Ibam", "property": "orbital make-up of the electronic states", "method": {"name": "r²SCAN, with Löwdin's projections of the states", "program": "our DFT code", "known_error": "In our tests on 61 crystals, our DFT code and VASP agreed within 0.05 eV on a centre and 1 point on a share nine times in ten, but another choice of orbitals often changes a share by 10 to 60% of itself, and typically moves a centre by 0.1 eV, or by 0.3 for an early metal's d and 0.7 for a metal's p."}, "notes": ["Our DFT code projects the states on free atoms' orbitals, made orthogonal by Löwdin's method, and our own script averages over energy, so counts and shares are approximate.", "A shell's centre is the mean energy of the middle 80% of its filled states, over all its element's atoms, and its marks are the means around their 10% and 90% points. Its count includes its share of the bonds, so a formally empty shell has one too.", "Energies are from the Fermi level, and states are counted down to −17 eV. A shell may have gaps between its marks, so its centre is a mean and needn't be a level. Weight in a distant band can pull a mark far out, and the centre too.", "Densities of states are of both spins, and are converged to about 5%, except beside narrow peaks and in dips. Those at the Fermi level are averaged over about 0.1 eV, so beside a steep edge they take in its tail.", "The rest of the states lies in shells that aren't named, such as most elements' outer s, or in no orbital, as between the atoms. Most metals' empty p shells aren't projected on, so their neighbours' counts and shares take in part of that weight.", "The empty d shell of Ca is projected on for the shares, and not for the counts.", "The d shell of Ca is wide enough to take in part of the neighbours' states, so its weight at the Fermi level can be too high."], "structure": {"cell": {"a": 10.907, "b": 12.199, "c": 6.088}, "sites": [["Ca", "8j", 0.2424, 0.1258, 0], ["Ga", "4a", 0, 0, 0.25], ["Ga", "8j", 0.1409, 0.3807, 0], ["Al", "4b", 0.5, 0, 0.25], ["Al", "8g", 0, 0.2617, 0.25], ["Al", "8j", 0.1313, 0.8719, 0]], "relaxed_in": "r²SCAN", "starting_structure": "a calculated one from the Alexandria database"}, "values": {"filled_shells": {"Ga 4s": {"electrons_per_atom": 1.1, "centre_eV": -7.09, "lower_mark_eV": -9.9, "upper_mark_eV": -2.5}, "Ga 4p": {"electrons_per_atom": 2.6, "centre_eV": -3.41, "lower_mark_eV": -7.2, "upper_mark_eV": -1.1}, "Al 3p": {"electrons_per_atom": 2.3, "centre_eV": -3.78, "lower_mark_eV": -8.4, "upper_mark_eV": -1.0}}, "states_at_the_fermi_level_per_eV_per_atom": 0.22, "mean_states_per_eV_per_atom_in_ranges_from_the_fermi_level": {"−1.5 to 0 eV": 0.27, "−0.3 to 0 eV": 0.21, "0 to 0.3 eV": 0.27, "0 to 1.5 eV": 0.43}, "shares_at_the_fermi_level_percent": {"Al 3p": 34, "Ga 4p": 22, "Ca 3d": 15, "Ga 4s": 8, "the rest": 20}, "states_at_the_fermi_level_per_eV_per_atom_of_its_element": {"Ca 3d": 0.16, "Ga 4s": 0.06, "Ga 4p": 0.16, "Al 3p": 0.15}}, "ground_state": {"method": "r²SCAN", "program": "our DFT code", "energy_above_hull_meV_per_atom": 21, "magnetic_order": "none"}, "notes_on_the_results": {"notes": ["Within 1.5 eV of the Fermi level the density of states, per eV and atom and averaged over about 0.1 eV, is highest (0.67) at the upper end of that range. Within 1.5 eV of the Fermi level it is lowest (0.19) at −0.45 eV."]}, "run_times": {"this_property": ["Our DFT code, r²SCAN single point with density of states, 2 runs (20 atoms, 7×7×7 k-mesh, 12×12×12 k-mesh for the density of states): 85 to 97 s each on 16 vCPUs (AMD EPYC).", "Of these, the runs added for the analysis of the shells (methods run: r²SCAN) used 23 vCPU-minutes.", "Of these, the runs added for the analysis of the Fermi level (methods run: r²SCAN) used 26 vCPU-minutes.", "A calculation may also rest on runs that weren't added for it."]}}